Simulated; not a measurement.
{"material": "Ni₂Ga with Pd on 5 of 16 Ni sites and Al on 2 of 8 Ga sites", "family": "alloyed compounds of solder joints and wire bonds", "design": {"compound": "Ni2Ga", "pad_additive": "Pd", "pad_percent": 30, "solder_additive": "Al", "solder_percent": 30}, "formula": "Ni11Pd5Ga6Al2", "started_from": "a structure of the plain compound from a list of calculated crystals, which a learned potential may have relaxed", "space_group_of_that_start": "P6_3/mmc", "method": "r²SCAN, at 0 K, with the cell and atoms relaxed and without spin–orbit coupling", "check_against_measurements": {"summary": "For plain compounds the change of volume passed its check against diffraction, where differences between two missed by 1.6 percentage points (root mean square, 106 crystals), or 2.1 for those of Fe and Co (19). So did an additive's effect on it in alloys without Fe or Co, missing by 0.8 in 10 series. The heat was compared with calorimetry on 52 crystals, and on 11 additions, whose effects it missed by 3.7 kJ for each mole of atoms, against a bar of 2.5, and the energy above rivals is unchecked.", "properties": {"change of volume": {"bar": "missed, with an error in an additive's effect of 1.01 percentage points in alloys with Fe or Co, the only ones that missed, against a bar of 1 and 1.7 for predicting no change", "least_change_taken_as_resolved": "2.2 percentage points"}, "heat of reaction": {"bar": "missed, with an error in a change of 11 kJ for each mole of atoms, against a bar of 8 and 27 for predicting no change", "least_change_taken_as_resolved": "11.1 kJ/mol of atoms"}}}, "warnings": "The compound is in the lowest of the ordered structures that were tried, which isn't always the one that is known, and it may form only when hot or under pressure. Most measured compounds of Cu, Ni, Fe and Co give out more heat than is calculated, so a positive heat needn't mean that one doesn't form. The rivals are the elements and a list of binary compounds, calculated in the same way, with no solid solutions or ternary compounds. Phonons aren't tested.", "volume_change_on_forming_from_the_solid_elements_percent": -12.02, "heat_of_formation_kJ_per_mole_of_atoms": -41.61, "energy_above_its_rivals_kJ_per_mole_of_atoms": 4.76, "rivals_lowest_mixture_by_shares_of_the_atoms": {"Ni3Al": 0.229, "Ni5Ga3": 0.458, "Pd2Al": 0.078, "Pd2Ga": 0.234}, "largest_move_of_an_atom_on_relaxing_angstrom": 0.41, "largest_strain_of_the_cells_shape_percent": 14.3, "passes_the_test_of_stability": false, "test_of_stability": "On relaxing, no atom moves by over 0.6 Å and the cell's shape strains by at most 12%. The crystal also lies at most 5 kJ for each mole of atoms above its rivals, or, if the compound without additives already lies above its own rivals, at most 5 kJ more than that.", "volume_cubic_angstrom_per_atom": 12.364, "density_g_per_cm3": 9.234, "structure_before_relaxing": {"cell_angstrom": [[6.5335, 0.0, 0.0], [2.6563, 5.9692, 0.0], [2.5848, 1.6789, 7.6191]], "symbols": ["Al", "Al", "Ni", "Ni", "Ni", "Ni", "Ga", "Ga", "Ni", "Pd", "Ni", "Ni", "Ga", "Ga", "Ni", "Ni", "Pd", "Pd", "Ga", "Ga", "Ni", "Ni", "Pd", "Pd"], "fractional_positions": [[0.29167, 0.95833, 0.1875], [0.70833, 0.04167, 0.3125], [0.0, 0.0, 0.5], [0.45833, 0.79167, 0.4375], [0.54167, 0.20833, 0.0625], [0.25, 0.25, 0.375], [0.29167, 0.95833, 0.6875], [0.70833, 0.04167, 0.8125], [0.0, 0.0, 0.0], [0.45833, 0.79167, 0.9375], [0.54167, 0.20833, 0.5625], [0.25, 0.25, 0.875], [0.79167, 0.45833, 0.4375], [0.20833, 0.54167, 0.5625], [0.5, 0.5, 0.75], [0.95833, 0.29167, 0.6875], [0.04167, 0.70833, 0.3125], [0.75, 0.75, 0.625], [0.79167, 0.45833, 0.9375], [0.20833, 0.54167, 0.0625], [0.5, 0.5, 0.25], [0.95833, 0.29167, 0.1875], [0.04167, 0.70833, 0.8125], [0.75, 0.75, 0.125]]}, "structure_after_relaxing": {"cell_angstrom": [[6.1322, -0.0134, -0.0157], [2.493, 6.7567, -0.2736], [2.404, 1.5606, 7.0877]], "symbols": ["Al", "Al", "Ni", "Ni", "Ni", "Ni", "Ga", "Ga", "Ni", "Pd", "Ni", "Ni", "Ga", "Ga", "Ni", "Ni", "Pd", "Pd", "Ga", "Ga", "Ni", "Ni", "Pd", "Pd"], "fractional_positions": [[0.30487, 1.00807, 0.17883], [0.68775, 0.01989, 0.32151], [0.00068, 0.01984, 0.49327], [0.40951, 0.75973, 0.4585], [0.57366, 0.23334, 0.04899], [0.24915, 0.25386, 0.37357], [0.30153, 1.00871, 0.66268], [0.69289, 0.0232, 0.8235], [-0.01043, 0.02669, -0.00209], [0.41344, 0.76772, 0.95385], [0.58078, 0.22623, 0.5484], [0.2534, 0.24531, 0.87496], [0.79644, 0.4836, 0.43042], [0.20932, 0.48715, 0.57635], [0.51062, 0.47711, 0.75006], [0.92884, 0.2692, 0.69878], [0.09115, 0.73701, 0.29584], [0.73835, 0.75899, 0.61822], [0.8082, 0.47679, 0.92889], [0.20002, 0.4858, 0.07778], [0.51146, 0.47648, 0.25629], [0.92555, 0.26586, 0.20434], [0.08275, 0.73311, 0.79351], [0.74008, 0.75619, 0.13357]]}, "additives_sites": "One ordered arrangement, the lowest that the learned potential PET-MAD found on relaxing candidates. It also gave the starting volume.", "run_times": ["search of arrangements with the learned potential PET-MAD (24 atoms): 163 s on 16 vCPUs (Intel Xeon).", "r²SCAN relaxation of the cell (24 atoms): 1,883 s on 16 vCPUs (AMD EPYC).", "r²SCAN relaxation of the cell (24 atoms): 426 s on 60 vCPUs (AMD EPYC).", "r²SCAN bands in the DFT code (24 atoms): 78 s on 60 vCPUs (AMD EPYC)."]}